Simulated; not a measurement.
{"formula": "LiZnSb", "space_group": "P6_3mc", "property": "piezoelectric response", "method": {"name": "r²SCAN, from the Berry phases and stresses of strained cells, the Born charges and the vibrations at Γ, at 0 K", "program": "dft", "known_error": "In our tests of r²SCAN on three crystals like wurtzite, d₃₃ was 2 to 20% from the measured one, and a soft crystal's coefficients, or those whose electrons' and atoms' parts largely cancel, can be much further off."}, "notes": ["The coefficients are the independent ones of one domain, in Voigt's notation, with x along a and y in the plane of a and b. e is for a held strain, and d for a free crystal. Both change sign in the inverted crystal.", "The values leave out spin–orbit coupling.", "The remaining notes are on the crystal's structure and ground state.", "With spin–orbit coupling a gap in r²SCAN is usually too narrow, so it needn't be nearer the real one than the gap without."], "caution": "The crystal's structure or ground state is in some doubt; see the notes after the results.", "structure": {"cell": {"a": 4.42, "c": 7.171}, "sites": [["Li", "2a", 0, 0, 0], ["Zn", "2b", "1/3", "2/3", 0.167], ["Sb", "2b", "1/3", "2/3", 0.7844]], "relaxed_in": "r²SCAN", "starting_structure": "a calculated one from the Materials Project"}, "values": {"largest_longitudinal_e_C_per_m2": 0.42, "largest_longitudinal_d_pC_per_N": 5.0, "largest_shear_d_pC_per_N": 6.8, "size_of_hydrostatic_d_pC_per_N": 1.3, "largest_longitudinal_g_mV_m_per_N": 18.6, "largest_thickness_coupling_k2_percent": 0.6, "largest_shear_thickness_coupling_k2_percent": 0.9, "largest_clamped_film_e31f_C_per_m2": 0.44, "largest_harvesting_figure_GPa": 0.71, "e_C_per_m2": {"e15": -0.06, "e31": -0.36, "e33": 0.42}, "d_pC_per_N": {"d15": -2.0, "d31": -3.2, "d33": 5.0}, "elastic_constants_GPa": {"C11": 99.9, "C12": 43.0, "C13": 18.0, "C33": 106, "C44": 28.3}}, "ground_state": {"method": "r²SCAN", "program": "dft", "energy_above_hull_meV_per_atom": 0, "magnetic_order": "none"}, "notes_on_the_results": {"notes": ["The longitudinal e is largest in size along c, at +0.42 C/m². Of that, +0.88 comes from the electrons with the atoms held, and −0.46 from the atoms' shifts, to which the vibration at 148 cm⁻¹ (95% Li, by kinetic energy) gives −0.26.", "A plate's most nearly longitudinal thickness vibration has a coupling k² of up to 0.6%, with the plate's normal along c. Along it, the static permittivity with the cell held is 30.1, and the stiffness against stretching is 106 GPa. A shear thickness vibration's k² is up to 0.9%, with the normal along any direction 36° from c. Its motion is along (x, y, z) = (0.87, 0.00, −0.50) if the normal lies between x and z, with an e of 0.30 C/m² in size and a stiffness at zero field of 40.6 GPa. The static permittivity along that normal is 28.0.", "In a film that its substrate holds in the plane, the transverse coefficient e₃₁,f, which is the charge on its faces for a stretch in the plane, is up to 0.44 C/m² in size, with the film's normal along c. With that normal, e₃₁,f is −0.44 C/m² for any stretch in the plane. Of the −0.44, −0.56 comes from the electrons with the atoms held, and +0.12 from the atoms' shifts, to which the vibration at 159 cm⁻¹ (66% Zn and 33% Sb, by kinetic energy) gives +0.14. The harvesting figure e₃₁,f²/ε is up to 0.71 GPa, with the normal along c, where the film's relative permittivity is 30.3.", "In size, the largest longitudinal d is 5.0 pC/N, along c. The largest voltage coefficient g of a plate with electrodes on its faces, which is d over the free crystal's permittivity, both along its normal, is 18.6 mV m/N, along c. The largest shear coefficient of any cut is 6.8 pC/N in size, with the field along any direction 33° from c, and the shear in a plane that contains the field. The hydrostatic coefficient, which is the polarisation that an equal pressure on all sides gives, is 1.3 pC/N in size. For a field along the polar axis, in whichever sense gives the larger result, the least of the three principal strain coefficients is −3.2 pC/N.", "The remaining notes are on the crystal's structure and ground state.", "Without spin–orbit coupling, a narrow gap in r²SCAN of a compound of Sb, Te, Hg or Tl can be too wide as well as too narrow."]}, "run_times": {"this_property": ["r²SCAN DFPT Γ-point phonons, permittivity and Born charges with their ground state (6 atoms, 245 k-points, 1,764-point k-mesh for the density and further k-points of its own for the field's response): 38 s on 16 vCPUs (AMD EPYC).", "r²SCAN single point with Berry-phase polarisation, 5 runs (6 atoms, 700 k-points): 21 to 56 s each on 4 vCPUs (Intel Xeon), summing to 3.0 min.", "Together these used 22 vCPU-minutes."]}}